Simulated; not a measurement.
{"formula": "HgP2", "space_group": "R3m", "property": "band gap under pressure", "method": {"name": "r²SCAN+rVV10, from cells of slightly less and more volume with the shape and atoms relaxed, at 0 K", "program": "dft", "known_error": "In our tests of r²SCAN on nine mostly stiff crystals without moments, the gap's dE/d ln V was on average 1.0 eV from the measured one and its dE/dP 7 meV per GPa, though a soft crystal's error per GPa can be many times that."}, "notes": ["Its molecules, chains or layers are only weakly bound to one another, so the modulus, and any slope per GPa, is rough.", "The slopes leave out spin–orbit coupling, which can change them.", "The remaining notes are on the crystal's structure and ground state.", "Without spin–orbit coupling, a narrow gap in r²SCAN+rVV10 of a compound of Sb, Te, Hg or Tl can be too wide as well as too narrow."], "caution": "Some of these results are doubtful; see the notes after them.", "values": {"gap_slope_with_pressure_meV_per_GPa": null, "gap_slope_with_log_volume_eV": null, "least_direct_gap_slope_with_log_volume_eV": 0.91, "hydrostatic_bulk_modulus_GPa": 27.8}, "structure": {"cell": {"a": 3.263, "c": 22.164}, "sites": [["Hg", "3a", 0, 0, 0], ["P", "3a", 0, 0, 0.1975], ["P", "3a", 0, 0, 0.4753]], "relaxed_in": "r²SCAN+rVV10", "starting_structure": "a calculated one from the Alexandria database"}, "ground_state": {"method": "r²SCAN+rVV10", "program": "dft", "energy_above_hull_meV_per_atom": 41, "band_gap_eV": 0.71, "band_gap_with_spin_orbit_eV": 0.65, "magnetic_order": "none"}, "notes_on_the_results": {"notes": ["With 2% less and more volume (steps of 0.02 in ln V), and the shape and atoms relaxed, the pressure changes by +0.59 and −0.52 GPa, which is a bulk modulus of 27.8 GPa. Each 1% of volume changes a by 0.14% and c by 0.71%.", "The r²SCAN+rVV10 gap changes by −29 meV when squeezed and by −21 meV when stretched. Those make no single slope, as the bottom of the conduction bands moves to another k-point when squeezed. The squeezed side alone gives a dE/d ln V of 1.47 eV and the stretched side −1.04, and neither counts as a result.", "The least direct gap changes by −19 meV when squeezed and by +17 meV when stretched, so its dE/d ln V is 0.91 eV and its dE/dP is −32.6 meV per GPa.", "A slope of under 1 eV in the volume is within the method's error, so even its sign is unsure.", "The remaining notes are on the crystal's structure and ground state.", "Another structure of this formula, one built by analogy with a form of CdP₂, in space group Pna2_1, lies 37 meV per atom below the crystal."]}, "run_times": {"this_property": ["r²SCAN+rVV10 relaxation in a fixed cell, 5 runs (3 atoms, 722 k-points): from 8 s (1 step) to 13 s (3 steps) on 4 vCPUs (AMD EPYC), summing to 55 s.", "r²SCAN+rVV10 single point with band energies, 3 runs (3 atoms, 432 k-points, bands at 60 k-points): 6 to 7 s each on 4 vCPUs (AMD EPYC), summing to 20 s.", "Together these used 5.0 vCPU-minutes."]}}